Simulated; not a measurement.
{"formula": "B2AsP", "space_group": "P-4m2", "property": "doping limits", "method": {"name": "r²SCAN supercells of the charged native defects, at one k-point, corrected for their size, and set against HSE06's band edges", "program": "VASP 6.6.1, with our DFT code for the band edges and the permittivity, and pydefect 0.10.1 for the correction", "known_error": "Where two crystals' limits differed by 0.75 eV or more, the one with the lower value had reached the higher measured carrier density in 26 of 26 p-type pairs, mostly against three oxides, and 36 of 47 n-type ones, and in wide gaps the limits can be too hopeful by 0.7 eV or more."}, "notes": ["The limits are from vacancies of B, As and P; interstitial B, As and P; the antisites P on B, As on B, B on P and B on As. Net charges are in brackets, with any spin. With its electrons paired, each is taken at its usual charges, or, if it has none, at growing charges of both signs, up to one that is too great for it, and beyond 4 only as far as its ions' full charges lead. Unpaired electrons are tried where one of those states has a level for them. A listed state needn't be the defect's stable one anywhere in the gap, and at a high charge may include carriers that the host traps beside it. The supercell has 68 atoms, and its images lie 9.9 Å apart. There, at one mean-value k-point, away from Γ, VASP relaxed 83 defect structures with PBEsol, and then, with r²SCAN, each defect's best at each charge that it held. A relaxation stops, often at its first step in the second functional, once it is predicted to gain under 4 meV more in the first or 8 meV in the second, and that gain is counted. One that runs out of steps may have up to 50 meV left. The size correction (after Kumagai and Oba) uses a static permittivity of 9.1 to 9.2 by axis.", "A limit is the Fermi level at which the first of these native defects costs nothing, and says nothing of whether a dopant dissolves or is shallow.", "The remaining notes are on the crystal's structure and ground state.", "The gap in r²SCAN is typically 20 to 30% too narrow, by our tests."], "structure": {"cell": {"a": 3.293, "c": 4.661}, "sites": [["B", "2g", 0, 0.5, 0.2624], ["As", "1a", 0, 0, 0], ["P", "1c", 0.5, 0.5, 0.5]], "relaxed_in": "r²SCAN", "starting_structure": "a calculated one from the Alexandria database"}, "values": {"host_band_gap_eV": 1.8, "p_type_limit_above_valence_band_eV": -1.02, "n_type_limit_below_conduction_band_eV": -0.34, "growth_for_these_limits": "the only one that competing phases leave"}, "ground_state": {"method": "r²SCAN", "program": "our DFT code", "energy_above_hull_meV_per_atom": 29, "magnetic_order": "none"}, "notes_on_the_results": {"notes": ["Aligned by the mean electrostatic potential, HSE06's valence-band top lies 0.34 eV below r²SCAN's, and its conduction-band bottom 0.16 eV above r²SCAN's, whose gap is 1.31 eV with the supercell's settings. The chemical potentials are bounded by the crystal's competing phases, calculated in our DFT code with r²SCAN at 0 K. Any lower form of its own formula is ignored. These energies put the crystal 29 meV per atom above its competing phases of other formulas, which is within the functional's error, so it is taken as level with them, which narrows the chemical potentials' range or fixes them.", "p-type limit: −1.02 eV, counted from the valence-band top into the gap, and so inside the band. Only with the Fermi level there would P on B (2+) cost nothing. This is with chemical potentials, counted from the elements at 0 K, of −0.26 eV for B, 0.00 eV for As and −0.71 eV for P, in equilibrium with elemental As, solid BP from the Materials Project and solid B₆P from the Materials Project.", "In that growth, with the Fermi level at the valence-band top, the formation energies, in the order in which the donors would pin it, are 2.05 eV for P on B (2+), 2.11 eV for As on B (2+), 6.52 eV for interstitial B (3+), 6.63 eV for the As vacancy (3+), 5.37 eV for the As vacancy (2+, spin 1/2), 5.66 eV for interstitial B (2+, spin 1/2), 8.67 eV for interstitial As (3+), 8.81 eV for interstitial P (3+), 2.96 eV for As on B (+, spin 1/2), 3.00 eV for P on B (+, spin 1/2), 8.57 eV for interstitial As (2+, spin 1/2), 8.60 eV for interstitial P (2+, spin 1/2), 4.55 eV for the As vacancy (+), 4.68 eV for the P vacancy (+), 6.90 eV for interstitial P (+) and 7.57 eV for interstitial As (+). Where a defect costs more at a greater charge, by these energies it never takes that charge with the Fermi level in the gap. P on B (2+) has 2 P at 2.17 Å and 2 As at 2.24 Å, where B had 2 P at 1.98 Å and 2 As at 2.05 Å.", "n-type limit: −0.34 eV, counted from the conduction-band bottom into the gap, and so inside the band. Only with the Fermi level there would B on As (2−) cost nothing. This is in the same growth.", "In that growth, with the Fermi level at the conduction-band bottom, the formation energies, in the order in which the acceptors would pin it, are 0.68 eV for B on As (2−), 0.71 eV for B on P (2−), 2.03 eV for the B vacancy (3−), 1.88 eV for the B vacancy (2−, spin 1/2), 1.90 eV for B on As (−, spin 1/2), 1.93 eV for B on P (−, spin 1/2), 8.69 eV for the P vacancy (4−, spin 1/2), 6.80 eV for the P vacancy (3−, spin 1), 6.87 eV for the As vacancy (3−, spin 1), 5.31 eV for the As vacancy (2−, spin 3/2), 5.32 eV for the P vacancy (2−, spin 3/2), 4.95 eV for the P vacancy (−, spin 1), 5.28 eV for the As vacancy (−), 6.28 eV for interstitial P (−) and 7.06 eV for interstitial As (−). Where a defect costs more at a greater charge, by these energies it never takes that charge with the Fermi level in the gap. B on As (2−) has 4 B at 1.81 Å, where As had 4 B at 2.05 Å.", "The P vacancy (3+) and the P vacancy (2+) are left out, since each doesn't hold that charge here, and takes electrons from the valence band or from distant atoms. The As vacancy (4−), interstitial P (3−), interstitial P (2−), interstitial As (3−) and interstitial As (2−) are left out, since each doesn't hold that charge here, and gives electrons to the conduction band or to distant atoms. Whether a defect holds a charge was tested only in PBEsol or r²SCAN, so a state that is left out might be held with the Fermi level between r²SCAN's band edge and HSE06's. Both limits lie beyond r²SCAN's own band edges, so such a state could pin the Fermi level sooner. A hole or an electron in a wide orbital that is made of a band's own states is taken to move with that band's edge from r²SCAN to HSE06. The formation energies above include that change, which is 0.68 eV for the As vacancy (3+), 0.34 eV for the As vacancy (2+, spin 1/2), 0.31 eV for the P vacancy (3−, spin 1), 0.63 eV for the P vacancy (4−, spin 1/2), 0.31 eV for the As vacancy (3−, spin 1), 0.34 eV for B on P (−, spin 1/2) and 0.34 eV for B on As (−, spin 1/2). Far inside a band, a charge state that wasn't calculated can form first. So may one that the defect doesn't hold at the band's edge. Such a limit can therefore be too hopeful, by up to about 1 eV."]}, "run_times": {"this_property": ["Our DFT code, r²SCAN single point (4 atoms, 245 k-points): 5 s on 4 vCPUs (Intel Xeon).", "Our DFT code, HSE06 single point with band energies (4 atoms, 256 k-points, bands at 3 k-points): 16 s on 16 vCPUs (Intel Xeon).", "Our DFT code, r²SCAN single point with band energies (4 atoms, 567 k-points, bands at 4 k-points): 7 s on 4 vCPUs (Intel Xeon).", "Our DFT code, r²SCAN DFPT Γ-point phonons, permittivity and Born charges with their ground state (4 atoms, 490 k-points, 1,690-point k-mesh for the density and further k-points of its own for the field's response): 53 s on 4 vCPUs (AMD EPYC).", "pydefect, finite-size charge corrections, 122 runs: 2 to 4 s each on 4 vCPUs, summing to 5.5 min.", "Its runs, timed or not, include those on the perfect crystal, and any on an element, but not those behind its hull of competing phases."]}}